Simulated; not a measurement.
{"formula": "Li2MgSi", "space_group": "P-43m", "property": "point defect", "of": {"defect": "interstitial H"}, "method": {"name": "r²SCAN supercell at one k-point, searched from several starting structures in PBEsol, corrected for its size, and set against HSE06's band edges", "program": "VASP 6.6.1, with our DFT code for the band edges and the permittivity, and pydefect 0.10.1 for the correction", "known_error": "Hydrogen's levels were 0.07 eV from measured ones on average in eight semiconductors; formation energies were 0.5 eV off for Schottky and Frenkel pairs, nearly all in halides, and a like calculation of neutral oxygen vacancies was 0.8 eV off."}, "notes": ["Aligned by the mean electrostatic potential, HSE06's valence-band top lies 0.18 eV below r²SCAN's, and its conduction-band bottom 0.04 eV below r²SCAN's, whose gap is 0.36 eV with the supercell's settings. Unless it is said below, a deep level stays put while those edges move, so its depth changes by that edge's shift.", "H₂ is taken as no richer than at 1000 K and 1 bar, and all else is at 0 K.", "Only its likeliest places were calculated, so a lower one may have been missed. Only the nearest neighbours are listed, so longer bonds may be left out.", "The remaining notes are on the crystal's structure and ground state.", "A real form can lie above another if it is made at high pressure or temperature. DFT can also misrank two forms, as r²SCAN puts rutile above anatase, and hcp Co above bcc."], "caution": "Some of these results are doubtful; see the notes after them.", "values": {"host_band_gap_eV": 0.49, "stable_charges": [1, -1], "transition_levels": [{"charges": "+1/-1", "above_valence_band_eV": 0.18, "below_conduction_band_eV": 0.32}], "formation_energy_with_fermi_level_at_valence_band_top_eV": {"+1": 1.21, "-1": 1.56}, "formation_energy_with_fermi_level_in_mid_gap_eV": 1.31, "growth_for_these_energies": {"favours_the_defect": "most", "chemical_potentials_from_elements_at_0_K_eV": {"H": -0.71}, "in_equilibrium_with": ["H₂ gas at 1000 K and 1 bar"]}}, "structure": {"cell": {"a": 6.348}, "sites": [["Li", "1a", 0, 0, 0], ["Li", "3d", 0.5, 0, 0], ["Li", "4e", 0.227, 0.227, 0.227], ["Mg", "1b", 0.5, 0.5, 0.5], ["Mg", "3c", 0, 0.5, 0.5], ["Si", "4e", 0.7526, 0.7526, 0.7526]], "relaxed_in": "r²SCAN", "starting_structure": "a calculated one from the Materials Project"}, "ground_state": {"method": "r²SCAN", "program": "our DFT code", "energy_above_hull_meV_per_atom": 7, "magnetic_order": "none"}, "notes_on_the_results": {"notes": ["Charges from +1 to −1 were calculated, in a supercell of 64 atoms whose images lie 11.0 Å apart. There, at one mean-value k-point, away from Γ, VASP relaxed ten defect structures with PBEsol, and then, with r²SCAN, the best at each charge that the defect held. A relaxation stops, often at its first step in the second functional, once it is predicted to gain under 4 meV more in the first or 8 meV in the second, and that gain is counted. One that runs out of steps may have up to 50 meV left. The size correction (after Kumagai and Oba) uses a static permittivity of 25, from our DFT code's perturbation theory with r²SCAN. That functional gives this crystal a direct gap of only 0.46 eV, so the permittivity is a rough one, from a coarse k-mesh that avoids the points of high symmetry.", "The level (+1/−1) takes more than one electron at once (negative U), and there the charge 0 lies 0.17 eV higher by a hydrogen-like estimate.", "At a charge of +1, it has 1 Si at 1.58 Å. At a charge of −1, it has 1 Li at 1.66 Å and 1 Mg at 2.00 Å, and one Li atom has moved 0.8 Å away from it.", "The remaining notes are on the crystal's structure and ground state.", "The crystal lies 7 meV per atom above another structure of this formula, one from our own calculations in space group P6_3mc.", "In r²SCAN, a gap as narrow as this crystal's is often half the real one, or less."]}, "run_times": {"this_property": ["Our DFT code, r²SCAN single point (16 atoms, 54 k-points): 8 s on 4 vCPUs (AMD EPYC).", "Our DFT code, HSE06 single point with band energies (16 atoms, 54 k-points, bands at 2 k-points): 37 s on 16 vCPUs (AMD EPYC).", "Our DFT code, r²SCAN single point with band energies (16 atoms, 5×5×5 k-mesh, bands at 4 k-points): 8 s on 4 vCPUs (AMD EPYC).", "Our DFT code, r²SCAN DFPT permittivity and Born charges with their ground state (16 atoms, 32 k-points): 2.0 min on 4 vCPUs (AMD EPYC).", "Our DFT code, r²SCAN DFPT Γ-point phonons with their ground state (16 atoms, 32 k-points): 2.8 min on 16 vCPUs (AMD EPYC).", "pydefect, finite-size charge corrections, 10 runs: 2 to 3 s each on 4 vCPUs (AMD EPYC), summing to 23 s.", "Its runs, timed or not, include those on the perfect crystal, and any on an element, but not those behind its hull of competing phases."]}}